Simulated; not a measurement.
{"formula": "MnAuSn2", "space_group": "P-3m1", "property": "Bader charges", "method": {"name": "r²SCAN, with Bader's analysis of the density", "program": "our DFT code", "known_error": "In our tests on over 100 crystals, our DFT code's and VASP's mean charges of an element differed by 0.01 e in the median, and by about 0.3 e at most, in perchlorates, where our DFT code's match a calculation with all the electrons."}, "notes": ["A Bader charge is not an oxidation state: in a salt it's usually smaller, and in an alloy it also counts how the atoms share the space.", "Our own script averages the atoms' charges, and gives any maximum of the density on a bond between two like atoms of a non-metal or metalloid to those atoms.", "Electrons between the atoms, as in an electride, count as an atom's unless the density has a maximum there.", "The values leave out spin–orbit coupling.", "The remaining notes are on the crystal's structure and ground state.", "r²SCAN puts grey tin, the reference for Sn, about 0.1 eV per atom too far below white tin, the metal (against the real difference in Mehl et al., arXiv:2010.07168). So a metal's formation energy can be about 0.1 eV too high for each Sn atom, as our fit to measured intermetallics also finds, with a wide scatter. That changes its energy above the hull only where elemental Sn is a competing phase.", "r²SCAN can give a metal moments that are too large, or that the real one lacks, and can choose the wrong order."], "values": {"mean_charges_e": {"Mn": 0.6, "Au": -1.05, "Sn": 0.23}, "mean_basin_volumes_Å3": {"Mn": 14.2, "Au": 24.6, "Sn": 24.5}}, "structure": {"cell": {"a": 4.327, "c": 5.414}, "sites": [["Mn", "1a", 0, 0, 0], ["Au", "1b", 0, 0, 0.5], ["Sn", "2d", "1/3", "2/3", 0.2522]], "relaxed_in": "r²SCAN", "starting_structure": "a guess, made by putting other elements into another crystal's structure, and relaxing or resizing it with learned potentials"}, "ground_state": {"method": "r²SCAN", "program": "our DFT code", "energy_above_hull_meV_per_atom": 84, "magnetic_order": "antiferromagnetic"}, "run_times": {"this_property": ["Our DFT code, r²SCAN single point with Bader charges (8 atoms, 1,458 k-points, spin-polarised): 26 s on 16 vCPUs (AMD EPYC)."]}}